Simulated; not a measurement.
{"formula": "C7H14N2O4", "space_group": "P-1", "property": "band gap", "method": {"name": "HSE06, without phonons or spin–orbit coupling, but for the values that name the coupling", "program": "dft", "known_error": "In our tests on crystals of molecules or rare-gas atoms, HSE06's gap was 2 to 4.6 eV narrower than our G₀W₀'s and 3.8 narrower than one measured band gap, though 0.3 above one edge of absorption."}, "notes": ["Coordinates of k are in the reciprocal axes of the conventional cell."], "structure": {"cell": {"a": 7.296, "b": 8.163, "c": 8.73, "alpha": 114.78, "beta": 105.09, "gamma": 94.34}, "sites": [["C", "2i", 0.0194, 0.2191, 0.3693], ["C", "2i", 0.0244, 0.7358, 0.3763], ["C", "2i", 0.168, 0.3558, 0.5041], ["C", "2i", 0.2569, 0.5164, 0.8401], ["C", "2i", 0.2785, 0.9764, 0.6462], ["C", "2i", 0.3651, 0.9516, 0.1885], ["C", "2i", 0.445, 0.9065, 0.7283], ["H", "2i", 0.0123, 0.8444, 0.7731], ["H", "2i", -0.0129, 0.1834, 0.9736], ["H", "2i", 0.0869, 0.7498, 0.2817], ["H", "2i", 0.1889, 0.1438, 0.0283], ["H", "2i", 0.2081, 0.6462, 0.8744], ["H", "2i", 0.2419, 0.4636, 0.9327], ["H", "2i", 0.2506, 0.0957, 0.7493], ["H", "2i", 0.2914, 0.4354, 0.5019], ["H", "2i", 0.2686, 0.4353, 0.2022], ["H", "2i", 0.3122, 0.014, 0.5493], ["H", "2i", 0.3724, 0.6403, 0.2871], ["H", "2i", 0.4067, 0.5362, 0.8415], ["H", "2i", 0.4152, 0.8735, 0.8296], ["H", "2i", 0.4642, 0.78, 0.6253], ["O", "2i", 0.1249, 0.2353, 0.0017], ["O", "2i", 0.2347, 0.958, 0.0638], ["O", "2i", 0.3452, 0.8377, 0.2471], ["O", "2i", 0.3681, 0.5323, 0.3082], ["N", "2i", 0.0981, 0.8359, 0.5528], ["N", "2i", 0.1375, 0.3806, 0.6609]], "relaxed_in": "r²SCAN+rVV10", "starting_structure": "a measured one from the Crystallography Open Database"}, "values": {"band_gap_eV": 5.98, "gap_type": "indirect, but nearly direct", "valence_top_at": "zone-boundary point k = (0.5, −0.5, 0)", "conduction_bottom_at": "zone-boundary point k = (0.5, 0.5, −0.5)", "least_direct_gap_eV": 5.99, "least_direct_gap_at": "zone-boundary point k = (0.5, 0.5, −0.5)", "band_gap_with_spin_orbit_eV": 5.98}, "ground_state": {"method": "r²SCAN+rVV10", "program": "dft", "energy_above_hull_meV_per_atom": 138, "band_gap_eV": 4.78, "magnetic_order": "none"}, "notes_on_the_results": {"notes": ["Spin–orbit coupling doesn't change the gap in r²SCAN on this structure, and so is taken not to change HSE06's.", "The remaining notes are on the crystal's structure and ground state.", "Its volume ends 6% smaller than in the measured structure from which it began. The calculation leaves out thermal and zero-point expansion."]}, "run_times": {"this_property": ["HSE06 single point with band energies (54 atoms, 12 k-points, bands at 6 k-points): 19 s on 16 vCPUs (AMD EPYC).", "r²SCAN single point, 2 runs (54 atoms): 8 s (36 k-points) and 15 s (96 k-points) on 16 vCPUs (AMD EPYC).", "r²SCAN single point with band energies, 2 runs (54 atoms, 36 k-points): 21 s (bands at 118 k-points) and 36 s (bands at 45 k-points) on 16 vCPUs.", "r²SCAN+SOC single point with band energies (54 atoms, 36 k-points, with a search for the band edges over many further k-points): 25 s on 16 vCPUs (AMD EPYC).", "Together these used 33 vCPU-minutes.", "Of these, the runs added for a study of the band edges with spin–orbit coupling (methods run: r²SCAN, r²SCAN+SOC) used 28 vCPU-minutes.", "A calculation may also rest on runs that weren't added for it."]}}